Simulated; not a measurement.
{"formula": "CoNSe", "space_group": "C2/m", "property": "electric field gradients and quadrupole couplings", "method": {"name": "r²SCAN+rVV10", "program": "dft", "known_error": "In our tests on 74 crystals, none a known magnet or with a U, 83 quadrupole couplings lay typically 10% from the measured ones, but small ones can be far off, and in four salts with nearly degenerate d orbitals Fe's Mössbauer splittings were mostly 1.6 to 3 times too large."}, "notes": ["The gradients are for atoms at rest. Vzz is the tensor's principal value of largest size. A coupling is the size of eQVzz/h, for the isotope's tabulated quadrupole moment Q (Stone, IAEA, INDC(NDS)-0833, 2021).", "The remaining notes are on the crystal's structure and ground state.", "r²SCAN+rVV10 can give a metal moments that are too large, or that the real one lacks, and can choose the wrong order.", "r²SCAN puts the magnetic metals Cr, Fe and Co too low in energy beside many of their compounds, so this crystal's energy above the hull may be too high."], "caution": "Some of these results are doubtful; see the notes after them.", "values": {"sites": {"Co": {"Vzz_1e21_V_per_m2": -6.75, "asymmetry": 0.35, "isotope": "59Co", "quadrupole_coupling_size_MHz": 68.6, "highest_NQR_line_MHz": 14.5}, "N": {"Vzz_1e21_V_per_m2": -11.4, "asymmetry": 0.0, "isotope": "14N", "quadrupole_coupling_size_MHz": 5.63, "highest_NQR_line_MHz": 4.23}, "Se": {"Vzz_1e21_V_per_m2": -6.57, "asymmetry": 0.34}}}, "structure": {"cell": {"a": 5.39, "b": 5.195, "c": 8.687, "beta": 104.33}, "sites": [["Co", "4g", 0, 0.257, 0], ["N", "4i", 0.0994, 0, 0.5353], ["Se", "4i", 0.3053, 0, 0.1705]], "relaxed_in": "r²SCAN+rVV10", "starting_structure": "a calculated one from the Alexandria database"}, "ground_state": {"method": "r²SCAN+rVV10", "program": "dft", "energy_above_hull_meV_per_atom": 97, "magnetic_order": "antiferromagnetic"}, "notes_on_the_results": {"notes": ["By Löwdin's projections, Co's d orbitals hold 7.73 electrons, and dxy + dx²−y² − (dxz + dyz)/2 − dz² is −0.25, with z along the axis of Vzz. These counts move charge from anions to cations, so they compare only between sites with like neighbours, and to about 0.03 electron. A positive imbalance makes Vzz more positive, but uneven p orbitals, which aren't counted, often outweigh it.", "At N and Se, a coarser mesh of k-points may change the gradient by up to a quarter, or by 0.04 × 10²¹ V/m² where it is small.", "The gradients are those of the magnetic state, whose order, uneven filling of the orbitals or slight distortion can give a site a gradient or an asymmetry that the structure's symmetry forbids. Where it makes a site's atoms differ, the largest is given. Vzz runs from −6.75 to +5.46 at Co. An NQR line leaves out the hyperfine field of that order, which would split it.", "The remaining notes are on the crystal's structure and ground state.", "A non-collinear magnetic order, of which none was calculated, is likely to be lower.", "In its magnetic order, a distortion shifts atoms by up to 0.01 Å, which is averaged out in the structure that is given."]}, "run_times": {"this_property": ["r²SCAN+rVV10 single point with electric field gradients, 2 runs (24 atoms, spin-polarised): 2.1 min (192 k-points) and 5.0 min (420 k-points) on 16 vCPUs (AMD EPYC).", "r²SCAN+rVV10 single point with electric field gradients, with its SCF unconverged (24 atoms, 192 k-points, spin-polarised): 6.2 min on 16 vCPUs (AMD EPYC).", "r²SCAN+rVV10 single point, with its SCF unconverged (24 atoms, 240 k-points, spin-polarised): 6.4 min on 16 vCPUs (AMD EPYC).", "r²SCAN+rVV10 single point (24 atoms, 240 k-points, spin-polarised): 5.9 min on 32 vCPUs (AMD EPYC).", "Together these used 8.4 vCPU-hours."]}}